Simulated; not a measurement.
{"formula": "CoNi2Pt6", "space_group": "P-1", "property": "Bader charges", "method": {"name": "r²SCAN, with Bader's analysis of the density", "program": "our DFT code", "known_error": "In our tests on over 100 crystals, our DFT code's and VASP's mean charges of an element differed by 0.01 e in the median, and by about 0.3 e at most, in perchlorates, where our DFT code's match a calculation with all the electrons."}, "notes": ["A Bader charge is not an oxidation state: in a salt it's usually smaller, and in an alloy it also counts how the atoms share the space.", "Our own script averages the atoms' charges, and gives any maximum of the density on a bond between two like atoms of a non-metal or metalloid to those atoms.", "Electrons between the atoms, as in an electride, count as an atom's unless the density has a maximum there.", "The values leave out spin–orbit coupling.", "The remaining notes are on the crystal's structure and ground state.", "r²SCAN puts the magnetic metals Cr, Fe and Co too low in energy beside many of their compounds, so one that has been made can seem unstable, most of all where that element is among its competing phases.", "r²SCAN can give a metal moments that are too large, or that the real one lacks, and can choose the wrong order."], "caution": "The crystal's structure or ground state is in some doubt; see the notes after the results.", "values": {"mean_charges_e": {"Co": 0.7, "Ni": 0.43, "Pt": -0.26}, "mean_basin_volumes_Å3": {"Co": 9.9, "Ni": 10.2, "Pt": 16.0}}, "structure": {"cell": {"a": 4.669, "b": 4.708, "c": 6.073, "alpha": 82.85, "beta": 75.01, "gamma": 79.23}, "sites": [["Co", "1a", 0, 0, 0], ["Ni", "2i", 0.1116, 0.2265, 0.5545], ["Pt", "2i", 0.2156, 0.4546, 0.1179], ["Pt", "2i", 0.3203, 0.6797, 0.6641], ["Pt", "2i", 0.4406, 0.8936, 0.227]], "relaxed_in": "r²SCAN", "starting_structure": "a calculated one from the Alexandria database"}, "ground_state": {"method": "r²SCAN", "program": "our DFT code", "energy_above_hull_meV_per_atom": 45, "magnetic_order": "ferromagnetic"}, "notes_on_the_results": {"notes": ["The remaining notes are on the crystal's structure and ground state.", "The crystal lies 45 meV per atom above another structure of this formula, one built by analogy with a form of Fe₂CoPt₆, in space group Fmmm."]}, "run_times": {"this_property": ["Our DFT code, r²SCAN single point with Bader charges (9 atoms, 756 k-points, spin-polarised): 2.0 min on 16 vCPUs (AMD EPYC)."]}}